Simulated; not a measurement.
{"formula": "Ba6Rh2PdAg", "space_group": "R3", "property": "orbital make-up of the electronic states", "method": {"name": "r²SCAN, with Löwdin's projections of the states", "program": "our DFT code", "known_error": "In our tests on 61 crystals, our DFT code and VASP agreed within 0.05 eV on a centre and 1 point on a share nine times in ten, but another choice of orbitals often changes a share by 10 to 60% of itself, and typically moves a centre by 0.1 eV, or by 0.3 for an early metal's d and 0.7 for a metal's p."}, "notes": ["Our DFT code projects the states on free atoms' orbitals, made orthogonal by Löwdin's method, and our own script averages over energy, so counts and shares are approximate.", "A shell's centre is the mean energy of the middle 80% of its filled states, over all its element's atoms, and its marks are the means around their 10% and 90% points. Its count includes its share of the bonds, so a formally empty shell has one too.", "Energies are from the Fermi level, and states are counted down to −12 eV, or −17 for Ba 5p. A shell may have gaps between its marks, so its centre is a mean and needn't be a level. Weight in a distant band can pull a mark far out, and the centre too.", "Densities of states are of both spins, and are converged to about 5%, except beside narrow peaks and in dips. Those at the Fermi level are averaged over about 0.1 eV, so beside a steep edge they take in its tail.", "The rest of the states lies in shells that aren't named, such as most elements' outer s, or in no orbital, as between the atoms. Most metals' empty p shells aren't projected on, so their neighbours' counts and shares take in part of that weight.", "The empty d shell of Ba is projected on for the shares, and not for the counts.", "The d shell of Ba is wide enough to take in part of the neighbours' states, so its weight at the Fermi level can be too high.", "These states are calculated without spin–orbit coupling, which would split Ba 5p."], "structure": {"cell": {"a": 7.94, "c": 21.698}, "sites": [["Ba", "9b", 0.0024, 0.3605, 0], ["Ba", "9b", 0.0106, 0.6213, 0.5038], ["Rh", "3a", 0, 0, 0.2442], ["Rh", "3a", 0, 0, 0.7416], ["Pd", "3a", 0, 0, 0.9346], ["Ag", "3a", 0, 0, 0.4407]], "relaxed_in": "r²SCAN", "starting_structure": "a calculated one from the Alexandria database"}, "values": {"filled_shells": {"Ba 5p": {"electrons_per_atom": 6.0, "centre_eV": -13.94, "lower_mark_eV": -14.2, "upper_mark_eV": -13.7}, "Rh 4d": {"electrons_per_atom": 9.1, "centre_eV": -1.6, "lower_mark_eV": -1.9, "upper_mark_eV": -1.2}, "Pd 4d": {"electrons_per_atom": 9.7, "centre_eV": -2.73, "lower_mark_eV": -2.8, "upper_mark_eV": -2.5}, "Ag 4d": {"electrons_per_atom": 9.9, "centre_eV": -5.02, "lower_mark_eV": -5.1, "upper_mark_eV": -5.0}}, "states_at_the_fermi_level_per_eV_per_atom": 0.68, "mean_states_per_eV_per_atom_in_ranges_from_the_fermi_level": {"−1.5 to 0 eV": 0.81, "−0.3 to 0 eV": 0.62, "0 to 0.3 eV": 0.7, "0 to 1.5 eV": 0.87}, "shares_at_the_fermi_level_percent": {"Ba 5d": 60, "Rh 4d": 6, "Pd 4d": 1, "the rest": 32}, "states_at_the_fermi_level_per_eV_per_atom_of_its_element": {"Ba 5d": 0.69, "Rh 4d": 0.21, "Pd 4d": 0.06, "Ag 4d": 0.016}}, "ground_state": {"method": "r²SCAN", "program": "our DFT code", "energy_above_hull_meV_per_atom": 71, "magnetic_order": "none"}, "notes_on_the_results": {"notes": ["Within 1.5 eV of the Fermi level the density of states, per eV and atom and averaged over about 0.1 eV, is highest (3.01) at the lower end of that range. Within 1.5 eV of the Fermi level it is lowest (0.19) at −0.60 eV."]}, "run_times": {"this_property": ["Our DFT code, r²SCAN single point with density of states, 2 runs (10 atoms, 6×6×6 k-mesh, 10×10×10 k-mesh for the density of states): 75 to 77 s each on 16 vCPUs (AMD EPYC).", "Of these, the runs added for the analysis of the shells (methods run: r²SCAN) used 20 vCPU-minutes.", "Of these, the runs added for the analysis of the Fermi level (methods run: r²SCAN) used 21 vCPU-minutes.", "A calculation may also rest on runs that weren't added for it."]}}